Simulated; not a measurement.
{"material": "perovskite CaTiO₃ with 1 Y for Ti and 1 interstitial H in 8 formula units, in the lowest arrangement found, stress-free", "wanted": "its permittivity, soft modes and gap, as a capacitor's dielectric", "series": ["perovskite ATiO₃ with 1 Y for Ti and 1 interstitial H in 8 formula units, in the lowest arrangement found, stress-free: A changes", "perovskite CaTiO₃ with 1 M for Ti and 1 interstitial H in 8 formula units, in the lowest arrangement found, stress-free: M changes", "perovskite CaTiO₃ with 1 Y for Ti in 8 formula units, made neutral, in the lowest arrangement found, stress-free: what makes it neutral changes"], "method": "Plane-wave PAW DFT in VASP 6.6.1 (a patched build, r10), at 0 K and without spin, in a neutral periodic cell, Ca₈Ti₇YHO₂₄. It has a cutoff of 600 eV, mostly the GW potentials, a correction for Pulay stress, and 8 k-points, moved a quarter of a step off Γ. The learned potential PET-MAD relaxed all 4 distinct arrangements of the added and missing atoms. It then searched for distortions from 37 shaken starts, and PBEsol relaxed its lowest 3 minima and went on from the lowest. Each functional relaxed the atoms and the lattice itself, and went on downhill wherever a vibration at Γ was unstable, alone or with a strain, whose stiffness was taken from the learned potential. So only distortions with this cell's period were tried. PBEsol then relaxed the cell again from forms in which some or all of its oppositely polarised chains of octahedra were made parallel, and from the forms into which a field of 1 MV/cm, in any functional, had switched it while storing under a quarter of its work. The forms that the field gave in r²SCAN+rVV10 and the LDA were also relaxed in their own functional. None ended in another form of this phase that was clearly lower. Force constants are by central differences: along all 120 directions in PBEsol, and along the soft and polar ones (17 in r²SCAN+rVV10 and 22 in the LDA) in the others, with PBEsol's between the rest. Optical permittivities and Born charges are by perturbation theory, which VASP doesn't have for meta-GGAs. So each permittivity that is labelled r²SCAN+rVV10 has that functional's structure and forces, but PBEsol's optical part and Born charges on that structure. For fields of 1 MV/cm, the atoms are relaxed at fixed strain under the field's forces on their zero-field Born charges, with the symmetry that the field leaves. Gaps are on a finer mesh through Γ. A hybrid's is for the r²SCAN+rVV10 structure, as PBEsol's gap there plus the hybrid's change from it on a coarse mesh. The dielectric-dependent hybrid is PBE0 with its share of exact exchange set to 1 over PBEsol's mean optical permittivity there.", "definitions": "Permittivities are relative and at fixed strain, for one domain with classical ions at 0 K, and have no part from moving walls, hopping defects or carriers. a, b and c are the conventional axes of the ideal perovskite structure, as this cell deforms them. Where it shears them, values along a, b and c are along the three perpendicular directions that lie nearest to them. A mean is a third of the trace. A numerical range is for every force constant being 0.1 eV/Å² stiffer or softer, and a permittivity is given as over a value where a direction that carries a dipole is too flat to resolve. The permittivity between two fields is the change in electric displacement over the change in field, each applied to the relaxed cell. An axis's soft mode is the lowest transverse vibration that gives at least a tenth of the ions' permittivity along it, or else the one that gives most. Where several give about a tenth, a slight change in the forces can change which that is. A negative frequency is an imaginary one. A polar distortion is one that allows a polarisation which the ions on their ideal sites wouldn't, and may be only a dopant's off-centring. Shifts are from the nearest ideal sites, less the anions' mean shift. Their polarisation has no part from the electrons, and includes that of the atoms that move around a dopant or vacancy, which isn't ferroelectricity. Space groups hold within 0.012 Å, and coordinations are Hoppe's effective ones. A cell's framework is the bonds of the cations on Ti's sites, up to 1.3 times each one's mean length. The cell counts as its phase while it keeps most of the ideal framework's bonds, gains few others, and keeps roughly its shape, so it may be tilted, distorted, or rebuilt around a dopant.", "known_errors": ["Against measurements, where the first method is judged by marks that were set beforehand. In these checks alone, a cell with any polar distortion counts as having a 1/ε of 0, since none of the measured crystals is ferroelectric.", "1/ε of titanates and KTaO₃ at room temperature, in r²SCAN+rVV10, PBEsol and the LDA: 5 values are off by a mean 46%, 61% and 32%, or with signs −43%, −61% and −12% (mark 20%). That misses. Scored again afterwards, with each polar cell's own permittivity: 5 values are off by a mean 36%, 42% and 32%, or with signs −33%, −41% and −12%.", "1/ε of rutile, titanates and BaZrO₃ under 50 K, in r²SCAN+rVV10, PBEsol and the LDA: 6 values are off by a mean 32%, 49% and 31%, or with signs −27%, −49% and −2.7% (mark 20%). That misses.", "1/ε between undoped oxides or their axes, in r²SCAN+rVV10, PBEsol and the LDA: 20 changes are off by 23%, 24% and 26% of their mean size (mark 50%); the sign is right in 20, 20 and 20 of 20 (mark 80%). That passes. Scored again afterwards, with each polar cell's own permittivity: 20 changes are off by 24%, 26% and 26% of their mean size; the sign is right in 20, 19 and 20 of 20.", "1/ε with doping or alloying, in rutile, perovskites and MgO, where Al in rutile has only a sign, in r²SCAN+rVV10, PBEsol and the LDA: 7 changes are off by 132%, 122% and 136% of their mean size (mark 50%); the sign is right in 8, 5 and 7 of 10 (mark 80%). That misses. Scored again afterwards, with each polar cell's own permittivity: 7 changes are off by 62%, 72% and 63% of their mean size; the sign is right in 8, 6 and 7 of 10.", "Whether a crystal, alloy or strained film is ferroelectric when cold, in r²SCAN+rVV10, PBEsol and the LDA: it's right in 17, 15 and 17 of 19 (mark 80%). That passes.", "SrTiO₃'s permittivity between ±1 MV/cm at room temperature, from a fit that is probably extrapolated, and which of two directions in rutile a field lowers more, in r²SCAN+rVV10, PBEsol and the LDA: 1 value is off by 39%, 54% and 17%, or with signs 39%, 54% and 17% (mark 30%); the sign is right in 1, 1 and 1 of 1 (mark 100%). That misses.", "Undoped oxides' soft modes at room temperature, in r²SCAN+rVV10, PBEsol and the LDA: 11 values are off by a mean 17%, 27% and 15%, or with signs −14%, −27% and −9% (mark 15%). That misses.", "Undoped oxides' lattice constants at room temperature, in r²SCAN+rVV10, PBEsol and the LDA: 12 values are off by a mean 0.2%, 0.3% and 1.2%, or with signs −0.2%, −0.3% and −1.2% (mark 0.5%). That passes.", "Undoped oxides' optical permittivity, which for the first method is PBEsol's on its structure, in r²SCAN+rVV10, PBEsol and the LDA: 7 values are off by a mean 15%, 16% and 15%, or with signs 15%, 16% and 15% (mark 10%). That misses.", "Undoped oxides' gaps, mostly optical ones, in HSE06, the dielectric-dependent hybrid, r²SCAN+rVV10, PBEsol and the LDA: 18 values are off by a mean 8%, 6%, 29%, 42% and 40%, or with signs −2.6%, 3.0%, −29%, −42% and −40% (mark 10%); 11 changes are off by 38%, 20%, 38%, 48% and 43% of their mean size (mark 50%); the sign is right in 10, 11, 10, 9 and 10 of 11 (mark 80%). That passes.", "Undoped CaTiO₃'s permittivity in r²SCAN+rVV10 is about 290 to 590 along its axes, against a measured 170 at room temperature (quoted by Železný and others).", "A ferroelectric cell's permittivity is that of one frozen domain. So a dopant or strain that makes it more polar can lower it here, and yet raise it at room temperature, by bringing the Curie point nearer. No such permittivity has a check against measurements.", "A finer k-mesh moved a soft mode's force constant by up to 0.1 eV/Å² in rutile, anatase and SrTiO₃, which is about 3% of a permittivity of 100, and 30% of one of 1,000. Equivalent axes can differ by as much. Four cases were repeated whole on finer meshes, which moved their gaps by under 1%.", "In the first 63 repeats in Quantum ESPRESSO, with other potentials, PBEsol's 1/ε differed by a median 3%. Soft crystals differed more: KTaO₃'s permittivity was about 330 here and 2,500 there, and BaO's 109 and 75.", "A doped cell is one arrangement, and not an average over them. So the arrangement, and the cell's shape, can decide the sign of a change, and of a trend with the share.", "The learned potential slightly favours polar forms. Of the first 135 cells that were searched again from another seed, two ended lower, by 1 and 4 meV per formula unit. "], "doubts": ["Some of these results are doubtful; see the notes after them."], "static_permittivity_along_a_b_c": {"r²SCAN+rVV10": [127, 62.3, 35.2], "PBEsol": [114, 62.7, 35.3], "LDA": [186, 78.7, 49.3]}, "mean_static_permittivity": {"r²SCAN+rVV10": 74.9, "PBEsol": 70.8, "LDA": 105}, "principal_static_permittivities": {"r²SCAN+rVV10": [34.2, 54.0, 136], "PBEsol": [34.0, 53.9, 125], "LDA": [45.6, 57.6, 211]}, "optical_permittivity_along_a_b_c": {"PBEsol on the r²SCAN+rVV10 structure": [5.39, 5.49, 5.32], "PBEsol": [5.38, 5.48, 5.3], "LDA": [5.51, 5.62, 5.51]}, "along a (the most polarisable axis in PBEsol)": {"static_permittivity's_numerical_range": {"r²SCAN+rVV10": [114, 145], "PBEsol": [103, 130], "LDA": [145, 305]}, "permittivity_between_fields_of_±1_MV_per_cm": {"r²SCAN+rVV10": 134, "PBEsol": 144, "LDA": 126}, "polarisation_gained_in_each_field_uC_per_cm2": {"r²SCAN+rVV10": [16.74, 6.8], "PBEsol": [18.84, 6.55], "LDA": [14.63, 7.54]}, "energy_stored_in_each_field_J_per_cm3": {"r²SCAN+rVV10": [3.54, 2.97], "PBEsol": [3.55, 2.92], "LDA": [3.18, 3.16]}}, "soft_mode_along_a_b_c_per_cm": {"r²SCAN+rVV10": [78, 78, 201], "PBEsol": [75, 75, 242], "LDA": [49, 49, 227]}, "its_share_of_the_ions'_permittivity": {"r²SCAN+rVV10": [0.39, 0.19, 0.07], "PBEsol": [0.21, 0.15, 0.07], "LDA": [0.6, 0.36, 0.14]}, "the_cell's_lowest_and_highest_optical_vibration_per_cm": {"PBEsol": [75, 2765]}, "gap_eV": {"r²SCAN+rVV10": 2.95, "PBEsol": 2.59, "LDA": 2.42, "HSE06": 4.14, "dielectric-dependent hybrid": 4.28}, "dielectric-dependent_hybrid's_share_of_exact_exchange": 0.185, "space_group": {"r²SCAN+rVV10": "P1, with a polar distortion", "PBEsol": "P1, with a polar distortion", "LDA": "P1, with a polar distortion"}, "a_b_c_A": {"r²SCAN+rVV10": [3.877, 3.843, 3.895], "PBEsol": [3.871, 3.834, 3.892], "LDA": [3.831, 3.797, 3.84]}, "angles_deg": {"r²SCAN+rVV10": [88.3, 90.1, 90.1], "PBEsol": [88.2, 90.2, 90.1], "LDA": [88.1, 90.1, 90.0]}, "volume_per_formula_unit_A3": {"r²SCAN+rVV10": 57.99, "PBEsol": 57.74, "LDA": 55.83}, "mean_polar_shift_of_Ti_along_a_b_c_A": {"r²SCAN+rVV10": [-0.004, 0.01, 0.116], "PBEsol": [-0.006, 0.008, 0.119], "LDA": [0.007, 0.011, 0.093]}, "polarisation_of_the_ions'_shifts_by_formal_charges_uC_per_cm2": {"r²SCAN+rVV10": 12.5, "PBEsol": 12.9, "LDA": 10.3}, "mean_angle_at_the_anions_that_join_octahedra_deg": {"r²SCAN+rVV10": 150.3, "PBEsol": 150.0, "LDA": 149.6}, "what_explains_them_in_r²SCAN+rVV10": {"by_element": {"Ca": {"mean_bond_A": 2.449, "shortest_bond_A": 2.264, "coordination": 7.1, "largest_shift_A": 0.45, "mean_PBEsol_born_charge_along_a_b_c_e": [2.41, 2.49, 2.43]}, "Ti": {"mean_bond_A": 1.938, "shortest_bond_A": 1.823, "coordination": 5.4, "largest_shift_A": 0.27, "mean_PBEsol_born_charge_along_a_b_c_e": [5.93, 6.07, 5.76]}, "Y": {"mean_bond_A": 2.191, "shortest_bond_A": 2.166, "coordination": 6.0, "largest_shift_A": 0.07, "mean_PBEsol_born_charge_along_a_b_c_e": [4.7, 4.46, 4.82]}, "O": {"largest_shift_A": 0.77, "mean_PBEsol_born_charge_along_a_b_c_e": [-2.77, -2.82, -2.7]}, "H": {"mean_bond_A": 0.994, "shortest_bond_A": 0.994, "coordination": 1.0, "largest_shift_A": 0.66, "mean_PBEsol_born_charge_along_a_b_c_e": [0.93, 0.82, 0.29]}}, "framework's_bonds": {"ideal": 48, "lost": 0, "new": 0}, "valence_edge": {"over_the_mean_potential_at_the_oxygen_cores_eV": 121.87, "elements'_shares": {"O": 0.88, "Y": 0.06}}, "conduction_edge": {"over_the_mean_potential_at_the_oxygen_cores_eV": 124.82, "elements'_shares": {"Ti": 0.93, "O": 0.06}}}, "changes": {"from": "perovskite CaTiO₃, stress-free", "1000 over the mean static permittivity": {"r²SCAN+rVV10": 11.4, "PBEsol": 13.9, "LDA": 4.3, "methods_agree_on_the_sign": "yes", "note": "In PBEsol this change is only an estimate, since a direction in the cell that it's compared with is too flat to resolve. With a force constant of 0.02 eV/Å² there, 1000 over that cell's permittivity is 0.2, but it could be from 0 to 0.9."}, "the permittivity between fields of ±1 MV/cm along the most polarisable axis": {"r²SCAN+rVV10": -57.0, "PBEsol": -64.0, "LDA": -23.0, "methods_agree_on_the_sign": "yes"}, "the gap, in eV": {"r²SCAN+rVV10": 0.11, "PBEsol": 0.16, "LDA": 0.0, "HSE06": 0.17, "dielectric-dependent hybrid": 0.42, "methods_agree_on_the_sign": "too close to tell"}}, "r²SCAN+rVV10_structure": {"cell_A": [[7.754, -0.005, -0.009], [-0.005, 7.684, 0.114], [-0.009, 0.114, 7.788]], "fractional_positions": {"Ca": "0.9948 0.9826 0.9802; 0.9938 0.9622 0.4633; 0.0000 0.4617 0.9944; 0.9992 0.4833 0.4724; 0.5024 0.0133 0.0533; 0.5114 0.0264 0.5082; 0.5014 0.5291 0.0290; 0.5051 0.5214 0.5250", "Ti": "0.2535 0.2462 0.2707; 0.2729 0.2445 0.7738; 0.2408 0.7413 0.2442; 0.7465 0.2523 0.2632; 0.7333 0.2537 0.7675; 0.7468 0.7419 0.2579; 0.7479 0.7645 0.7605", "Y": "0.2474 0.7570 0.7485", "O": "0.2118 0.2020 0.0011; 0.0017 0.2279 0.2979; 0.2886 0.0043 0.3000; 0.2974 0.2970 0.4973; 0.9915 0.3070 0.7203; 0.1688 0.0306 0.6984; 0.2998 0.8052 0.0162; 0.9995 0.7934 0.2102; 0.2181 0.4995 0.1990; 0.1987 0.7019 0.4799; 0.9774 0.7007 0.8112; 0.3084 0.4787 0.7983; 0.7890 0.2087 0.9978; 0.5042 0.2762 0.2059; 0.7190 0.0001 0.2877; 0.7064 0.2857 0.4977; 0.5007 0.1689 0.7834; 0.8005 0.0005 0.7074; 0.6993 0.7913 0.9955; 0.5061 0.7059 0.2806; 0.7877 0.4983 0.2062; 0.7988 0.7065 0.4896; 0.5191 0.7804 0.6763; 0.6920 0.4857 0.7876", "H": "0.0185 0.1846 0.6921"}}, "notes_on_the_results": {"doubts": ["In the LDA a vibration that carries a dipole is so soft that the static permittivity along a (the most polarisable axis in PBEsol) is uncertain by more than 20%.", "In r²SCAN+rVV10, PBEsol and the LDA a field of 1 MV/cm seems to switch the cell to another polarisation or form, so the permittivity between the fields includes that jump, and may not be reversible.", "In r²SCAN+rVV10, PBEsol and the LDA the cell is polar, so its permittivity may be a frozen ferroelectric's, and far from that at room temperature."]}, "run_times": ["a search with the learned potential PET-MAD (41 atoms): 186 s on 16 vCPUs (Intel Xeon).", "PBEsol relaxation in VASP, 16 runs (41 atoms): 185 to 1,251 s each on 32 vCPUs (AMD EPYC, Intel Xeon).", "PBEsol forces on displaced atoms in VASP, 15 runs (41 atoms): 1,055 to 2,124 s each on 32 vCPUs (AMD EPYC, Intel Xeon).", "r²SCAN+rVV10 relaxation in VASP, 5 runs (41 atoms): 686 to 1,312 s each on 32 vCPUs (AMD EPYC, Intel Xeon).", "PBEsol permittivity and Born charges by perturbation theory in VASP, 2 runs (41 atoms): 1,254 to 2,733 s each on 32 vCPUs (AMD EPYC, Intel Xeon).", "r²SCAN+rVV10 forces on displaced atoms in VASP, 7 runs (41 atoms): 654 to 1,748 s each on 32 vCPUs (AMD EPYC, Intel Xeon).", "r²SCAN+rVV10 relaxation under constant forces in VASP, 5 runs (41 atoms): 1,059 to 2,076 s each on 32 vCPUs (AMD EPYC).", "PBEsol relaxation under constant forces in VASP, 2 runs (41 atoms): 369 to 880 s each on 32 vCPUs (AMD EPYC, Intel Xeon).", "LDA relaxation in VASP, 2 runs (41 atoms): 565 to 730 s each on 32 vCPUs (AMD EPYC).", "LDA forces on displaced atoms in VASP, 4 runs (41 atoms): 269 to 1,759 s each on 32 vCPUs (AMD EPYC, Intel Xeon).", "LDA permittivity and Born charges by perturbation theory in VASP (41 atoms): 1,551 s on 32 vCPUs (AMD EPYC).", "LDA relaxation under constant forces in VASP, 2 runs (41 atoms): 413 to 1,071 s each on 32 vCPUs (AMD EPYC, Intel Xeon).", "r²SCAN+rVV10 levels on a fine mesh in VASP (41 atoms): 782 s on 32 vCPUs (Intel Xeon).", "PBEsol levels on a fine mesh in VASP, 2 runs (41 atoms): 503 to 589 s each on 32 vCPUs (AMD EPYC).", "LDA levels on a fine mesh in VASP (41 atoms): 673 s on 32 vCPUs (AMD EPYC).", "HSE06 single point in VASP (41 atoms): 790 s on 32 vCPUs (AMD EPYC).", "dielectric-dependent hybrid single point in VASP (41 atoms): 898 s on 32 vCPUs (AMD EPYC)."]}